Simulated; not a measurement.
{"formula": "CsSb(SO4)2", "space_group": "P2_12_12_1", "property": "Bader charges", "method": {"name": "r²SCAN, with Bader's analysis of the density", "program": "our DFT code", "known_error": "In our tests on over 100 crystals, our DFT code's and VASP's mean charges of an element differed by 0.01 e in the median, and by about 0.3 e at most, in perchlorates, where our DFT code's match a calculation with all the electrons."}, "notes": ["Sites are numbered by element in the order of the structure's list, and are given only where an element's atoms differ by 0.05 e or more.", "A Bader charge is not an oxidation state: in a salt it's usually smaller, and in an alloy it also counts how the atoms share the space.", "Our own script averages the atoms' charges, and gives any maximum of the density on a bond between two like atoms of a non-metal or metalloid to those atoms.", "The values leave out spin–orbit coupling.", "The remaining notes are on the crystal's structure and ground state.", "The gap in r²SCAN is typically 20 to 30% too narrow, by our tests."], "structure": {"cell": {"a": 5.26, "b": 9.715, "c": 14.987}, "sites": [["Cs", "4a", 0.237, 0.1625, 0.2607], ["Sb", "4a", 0.2092, 0.5098, 0.4805], ["S", "4a", 0.2299, 0.1733, 0.903], ["S", "4a", 0.2367, 0.1548, 0.5851], ["O", "4a", 0.0072, 0.0716, 0.6114], ["O", "4a", 0.0074, 0.8707, 0.3931], ["O", "4a", 0.0319, 0.9316, 0.1175], ["O", "4a", 0.0601, 0.1179, 0.8362], ["O", "4a", 0.1368, 0.1425, 0.9954], ["O", "4a", 0.2184, 0.3318, 0.8932], ["O", "4a", 0.2402, 0.2823, 0.6347], ["O", "4a", 0.2444, 0.8319, 0.9887]], "relaxed_in": "r²SCAN", "starting_structure": "a calculated one from the Materials Project"}, "values": {"mean_charges_e": {"Cs": 0.94, "Sb": 2.14, "S": 4.04, "O": -1.39}, "charges_of_unlike_sites_e": {"O1": -1.39, "O2": -1.41, "O3": -1.35, "O4": -1.41, "O5": -1.4, "O6": -1.36, "O7": -1.41, "O8": -1.42}, "mean_basin_volumes_Å3": {"Cs": 35.7, "Sb": 17.8, "S": 3.6, "O": 15.9}}, "ground_state": {"method": "r²SCAN", "program": "our DFT code", "energy_above_hull_meV_per_atom": 0, "magnetic_order": "none"}, "notes_on_the_results": {"notes": ["The basins leave out 2% of the cell, where the density is under 0.001 electrons per bohr³."]}, "run_times": {"this_property": ["Our DFT code, r²SCAN single point with Bader charges (48 atoms, 60 k-points): 50 s on 16 vCPUs (AMD EPYC)."]}}